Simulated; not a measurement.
{"defect": "interstitial O", "place": "5.1 Å into the Al₀.₂₅Ga₀.₇₅N from interface 2, the N face, (000-1), of Al₀.₂₅Ga₀.₇₅N under SiO₂", "stack": "SiO₂ on the polar faces of Al₀.₂₅Ga₀.₇₅N", "series": ["interstitial O in a stack of SiO₂ on the polar faces of Al₀.₂₅Ga₀.₇₅N, by its depth at interface 2, the N face, (000-1), of Al₀.₂₅Ga₀.₇₅N under SiO₂"], "model": "The clean cell has 266 atoms and is 11.5 × 11.5 Å in the plane. It repeats 12 Å of Al₀.₂₅Ga₀.₇₅N and 13 Å of amorphous SiO₂, with no vacuum. In the plane the Al₀.₂₅Ga₀.₇₅N has r²SCAN's lattice constant of GaN (a = 3.184 Å). About a quarter of each plane's cations are Al, at random, but its band edges are an ordered alloy's. The film is one small, fully bonded network of about 2.3 g/cm³, which stands in for the glass. Interface 1 has nine Ga–O and three Al–O bonds to the film. Interface 2 has seven N–Si and four N–Ga bonds to the film, with four Ga atoms in the film beside it. Both faces' bonding was chosen by counting electrons, to fill every bond and to offset the crystal's polarisation. The cell has one threefold Al atom and three threefold O atoms. The cell began with the bonds of a model of SiO₂ on the polar faces of GaN. That is one of 48 networks that were annealed by switching bonds under a model of springs, with six H atoms on chosen sorts of site. The learned potential PET-MAD relaxed the lowest, and r²SCAN chose among eight for a low energy, a clean gap, a small field in the channel and a usual density. The cell was aged until 47 anneals and pushes with PET-MAD proposed nothing that r²SCAN put 0.01 eV lower. r²SCAN then relaxed its atoms and its period. A real interface has many local structures, and this is only one.", "method": "Plane-wave PAW DFT in our DFT code, with waves that fade out about a cutoff of 510 eV and end at 561, the one k-point (¼, ¼, ¼) and 0.01 eV of Gaussian smearing. The meta-GGA r²SCAN and the screened hybrid HSE06 each relaxed all the atoms, at a fixed lattice. The learned potential PET-MAD, which knows no charge, relaxed 80 starts near this site and proposed 32 forms. Rough neutral single points, and then the relaxed states' orbitals, suggested which charges could be stable with the Fermi level between about -0.2 and 4.0 eV on HSE06's scale below. No charge past ±4 was tried, nor past ±2 in a cell that differs from the clean one only by an O atom or an added H. r²SCAN relaxed the likeliest forms, and some that were built by rule, with the charge +2, +1, 0, −1 or −2. In each charge that it held, it also relaxed any new form among the lowest two that another learned potential found from those forms and 32 or more distortions. That search had two rounds, whose starts and forms are counted together, repeats included. The second had more and other distortions, and handed up to twice as many forms to r²SCAN. HSE06 relaxed the lowest of them and further starts, with the charge +2, +1, 0, −1 or −2. Each charge's lowest state was then solved again, in every functional, with a free spin and a search for lower electronic states. A charge counts only if it stays at the defect. Its periodic images are removed by this study's own solution of Komsa and Pasquarello's model, with a Gaussian charge and a fitted dipole between layers of calculated permittivity, lined up at the far atoms. As a check, HSE06 relaxed each state again in a cell of twice the area, without that search. A layer's band edges are calculated apart, in the same functional on a k-mesh, and lined up by the potential at its inner atoms. They are the bulk material's, and lack a thin layer's confinement, though a monolayer's are those of the lone sheet. A crystal's have r²SCAN's shift from spin–orbit coupling, which nothing else has, and a glass's lie in the tails of its bands. No energy has vibrations or temperature.", "known_errors": "Against 10 measured levels of dangling bonds at Si and SiC under SiO₂, HSE06 was 0.58 eV off on average (28% of the gap). That failed our check, as it did no better between like cases than predicting no change. On Si its +1/0 levels were on average 0.31 eV too low (28%), and its 0/−1 levels 0.13 eV too high (12%). On SiC those of a C adatom over a second-layer C, which may not be the measured centre, were 2.01 eV too high (62%). On the hollow site, which was tried afterwards, its +1/0 level was 0.43 eV too low (13%), and its 0/−1 level 0.92 eV too high (28%). Against 46 measured levels of main-group defects in bulk crystals, placed in the middle of such stacks' channels, HSE06 gave a value for 43, and was 0.13 eV off on average (7% of the gap). That missed our marks, but beat predicting no change between like cases. Against 24 measured levels of transition metals placed likewise, HSE06 was 0.18 eV off on average (13% of the gap). That passed our check. Against 9 measured levels in insulators, which are less surely assigned, HSE06 gave a value for 7, and was 0.54 eV off on average (8% of the insulator's calculated gap), mostly too low. That missed our marks, but beat predicting no change between like cases. Against 36 measured valence offsets at insulators, HSE06 was 0.73 eV off on average (36% of their size), mostly too low. That missed our marks, but beat predicting no change between like cases. HSE06's isotropic hyperfine couplings were a median of 22% from 9 measured ones. That missed our marks, but beat predicting no change between like cases. This stack's HSE06 barrier for holes from Al₀.₂₅Ga₀.₇₅N into amorphous SiO₂, at its (0001) face, is 2.27 eV (70%) under one laboratory's measurement. A 4×4 k-mesh moved r²SCAN's formation energies of seven defects by up to 0.03 eV (about 1%) in a stack on Si that is 12 Å wide, and a Si vacancy's by 0.18 eV (about 5%) in one of 11 Å. The search for forms had one round unless the method says two, and it can miss a lower one, above all in a glass. After one round, a harder search put some charge over 0.1 eV lower in r²SCAN in 18 of 70 random defects, by 0.55 eV on average (19% of those formation energies) and up to 1.3. After two, a third round did so in 8 of 50 others, by 0.47 eV on average (23% of those formation energies) and up to 1.0. A state with fewer than two unpaired electrons had our DFT code's light search for lower electronic states, and its standard one lowered none of 180 such states. In 139 defects, VASP's r²SCAN levels on the same structures differed by 0.02 eV on average (0.8% of the first layer's HSE06 gap).", "notes": ["In HSE06 these atoms have left their sites in the clean stack, by up to 3.0 Å: in charge +2 and +1, N65. The energies and levels of such a charge include that rearrangement.", "In HSE06's charge +2 and +1 the added atom has pushed one of the stack's own over 2 Å away. The place given is the added atom's, and the trap may lie several Å from it.", "A cell of twice the area moves HSE06's energy of charge −2 by +0.16 eV, so the values aren't converged to better than that."], "conventions": "Edges, levels and orbitals count from each functional's own valence edge of Al₀.₂₅Ga₀.₇₅N, where that layer comes nearest to the defect. A formation energy has the Fermi level there, and exchanges atoms with O₂ molecules. Atoms keep their numbers in the clean stack. The near atoms' places count from the defect's centre, with z across the layers. Each is at its periodic image nearest that, so a bond may cross the cell's edge. An IAO charge is an atom's charge in our DFT code's intrinsic atomic orbitals. A distortion includes any shift of whole layers against each other, which so small a cell can exaggerate.", "band_edges_eV": {"HSE06": {"Al₀.₂₅Ga₀.₇₅N": {"valence": 0.0, "conduction": 3.72}, "amorphous SiO₂": {"valence": -0.95, "conduction": 6.52}}, "HISS": {"Al₀.₂₅Ga₀.₇₅N": {"valence": 0.0, "conduction": 4.6}, "amorphous SiO₂": {"valence": -1.15, "conduction": 7.39}}, "TASK": {"Al₀.₂₅Ga₀.₇₅N": {"valence": 0.0, "conduction": 3.68}, "amorphous SiO₂": {"valence": -0.79, "conduction": 7.7}}, "r²SCAN": {"Al₀.₂₅Ga₀.₇₅N": {"valence": 0.0, "conduction": 2.9}, "amorphous SiO₂": {"valence": -0.64, "conduction": 5.72}}, "G₀W₀ from HSE06, in the bulk crystal, on HSE06's scale, with no like correction to the defect's levels": {"known_error": "G₀W₀'s edges aren't shown to be better than the hybrids'. It has no vertex terms or vibrations, its gap of Si is 1.41 eV, or 26% over the 1.12 measured at room temperature, and a start from r²SCAN made seven crystals' gaps 6 to 15% narrower.", "Al₀.₂₅Ga₀.₇₅N": {"valence": -0.83, "conduction": 3.65}}}, "lowest held charges as the Fermi level rises through the gap of Al₀.₂₅Ga₀.₇₅N": {"HSE06": ["+2", "+1", "0", "−2"], "HISS": ["+2", "+1", "0", "−2"], "TASK": ["+2", "+1", "0", "−2"], "r²SCAN": ["+2", "+1", "0", "−2"]}, "charge_transition_levels": [{"charges": "+2/+1", "eV": {"HSE06": 1.14, "HISS": 1.46, "TASK": 0.92, "r²SCAN": 0.66}, "against Al₀.₂₅Ga₀.₇₅N": {"in the gap": ["HSE06", "HISS", "TASK", "r²SCAN"]}, "in_HSE06": {"both_charges_can_be_the_lowest": true, "mass_weighted_distortion_angstrom_root_u": 2.0, "from the edges of Al₀.₂₅Ga₀.₇₅N, eV": {"over_valence": 1.14, "under_conduction": 2.57}, "from the edges of amorphous SiO₂, eV": {"over_valence": 2.09, "under_conduction": 5.38}, "at the fixed atoms of charge +1": {"vertical_level_eV": 0.19, "relaxation_energy_eV": 0.95}, "eV in a cell of twice the area": 1.02}}, {"charges": "+1/0", "eV": {"HSE06": 1.6, "HISS": 2.03, "TASK": 1.09, "r²SCAN": 1.07}, "against Al₀.₂₅Ga₀.₇₅N": {"in the gap": ["HSE06", "HISS", "TASK", "r²SCAN"]}, "in_HSE06": {"both_charges_can_be_the_lowest": true, "mass_weighted_distortion_angstrom_root_u": 18.8, "note": "The two charges differ in their bonds, so the distortion and any relaxation energy include that rebonding, which may have a barrier.", "from the edges of Al₀.₂₅Ga₀.₇₅N, eV": {"over_valence": 1.6, "under_conduction": 2.12}, "from the edges of amorphous SiO₂, eV": {"over_valence": 2.55, "under_conduction": 4.92}, "at the fixed atoms of charge +1": {"vertical_level_eV": 2.82, "relaxation_energy_eV": 1.22}, "eV in a cell of twice the area": 1.63}}, {"charges": "0/−1", "eV": {"HSE06": 3.26, "HISS": 3.61, "TASK": 2.72, "r²SCAN": 2.49}, "against Al₀.₂₅Ga₀.₇₅N": {"in the gap": ["HSE06", "HISS", "TASK", "r²SCAN"]}, "in_HSE06": {"both_charges_can_be_the_lowest": false, "mass_weighted_distortion_angstrom_root_u": 14.7, "note": "The two charges differ in their bonds, so the distortion and any relaxation energy include that rebonding, which may have a barrier.", "from the edges of Al₀.₂₅Ga₀.₇₅N, eV": {"over_valence": 3.26, "under_conduction": 0.45}, "from the edges of amorphous SiO₂, eV": {"over_valence": 4.21, "under_conduction": 3.26}, "at the fixed atoms of charge −1": {"vertical_level_eV": 0.54, "relaxation_energy_eV": 2.72}, "eV in a cell of twice the area": 3.32}}, {"charges": "0/−2", "eV": {"HSE06": 2.69, "HISS": 3.09, "TASK": 2.17, "r²SCAN": 2.08}, "against Al₀.₂₅Ga₀.₇₅N": {"in the gap": ["HSE06", "HISS", "TASK", "r²SCAN"]}, "in_HSE06": {"both_charges_can_be_the_lowest": true, "note": "The two charges differ in their bonds, so the distortion and any relaxation energy include that rebonding, which may have a barrier.", "from the edges of Al₀.₂₅Ga₀.₇₅N, eV": {"over_valence": 2.69, "under_conduction": 1.03}, "from the edges of amorphous SiO₂, eV": {"over_valence": 3.64, "under_conduction": 3.83}, "eV in a cell of twice the area": 2.77}}, {"charges": "−1/−2", "eV": {"HSE06": 2.12, "HISS": 2.57, "TASK": 1.62, "r²SCAN": 1.67}, "against Al₀.₂₅Ga₀.₇₅N": {"in the gap": ["HSE06", "HISS", "TASK", "r²SCAN"]}, "in_HSE06": {"both_charges_can_be_the_lowest": false, "mass_weighted_distortion_angstrom_root_u": 7.8, "note": "The two charges differ in their bonds, so the distortion and any relaxation energy include that rebonding, which may have a barrier.", "from the edges of Al₀.₂₅Ga₀.₇₅N, eV": {"over_valence": 2.12, "under_conduction": 1.6}, "from the edges of amorphous SiO₂, eV": {"over_valence": 3.07, "under_conduction": 4.41}, "at the fixed atoms of charge −1": {"vertical_level_eV": 4.21, "relaxation_energy_eV": 2.1}, "at the fixed atoms of charge −2": {"vertical_level_eV": 0.89, "relaxation_energy_eV": 1.23}, "eV in a cell of twice the area": 2.22}}], "U = E(q+1) + E(q−1) − 2E(q), in eV, by q": {"+1": {"HSE06": 0.46, "HISS": 0.57, "TASK": 0.17, "r²SCAN": 0.41}, "0": {"HSE06": 1.66, "HISS": 1.58, "TASK": 1.63, "r²SCAN": 1.42}, "−1": {"HSE06": -1.15, "HISS": -1.04, "TASK": -1.1, "r²SCAN": -0.82}}, "charge_states": [{"charge": "+2", "formation_energy_eV": {"HSE06": -1.9, "HISS": -2.77, "r²SCAN": -1.0}, "in_HSE06": {"net_spin_moment_mu_B": 2, "atoms": [{"atom": "O267", "bonds_angstrom": {"Al81": 1.865, "Al50": 1.933, "Ga78": 2.124, "Ga83": 2.127}, "bond_angles_degrees": [102.3, 105.6, 109.6, 110.7, 113.2, 115.6], "iao_charge": -0.77}, {"atom": "N65", "bonds_angstrom": {"N96": 1.256, "Al81": 1.888, "Ga111": 2.008}, "bond_angles_degrees": [104.2, 126.8, 128.8], "iao_charge": -0.34, "iao_charge_in_the_clean_stack": -0.96}, {"atom": "N96", "bonds_angstrom": {"N65": 1.256, "Ga110": 2.025, "Ga108": 2.056, "Al141": 2.271}, "bond_angles_degrees": [82.6, 83.3, 109.6, 112.1, 125.6, 136.5], "iao_charge": -0.31, "iao_charge_in_the_clean_stack": -0.92}, {"atom": "Al50", "bonds_angstrom": {"N33": 1.858, "N38": 1.873, "N36": 1.894, "O267": 1.933}, "bond_angles_degrees": [102.8, 104.2, 107.9, 113.0, 113.7, 113.9], "iao_charge": 1.12, "iao_charge_in_the_clean_stack": 1.07}, {"atom": "Ga78", "bonds_angstrom": {"N62": 1.9, "N64": 1.908, "N93": 1.912, "O267": 2.124}, "bond_angles_degrees": [105.7, 106.7, 107.8, 109.9, 110.7, 115.9], "iao_charge": 0.92, "iao_charge_in_the_clean_stack": 0.85}, {"atom": "Ga83", "bonds_angstrom": {"N68": 1.914, "N71": 1.92, "N98": 1.969, "O267": 2.127}, "bond_angles_degrees": [101.2, 105.0, 110.4, 111.5, 111.9, 115.8], "iao_charge": 0.91, "iao_charge_in_the_clean_stack": 0.85}, {"atom": "Al81", "bonds_angstrom": {"N66": 1.854, "N63": 1.857, "O267": 1.865, "N65": 1.888}, "bond_angles_degrees": [92.4, 101.9, 104.7, 112.2, 115.3, 124.3], "iao_charge": 1.13, "iao_charge_in_the_clean_stack": 1.07}, {"atom": "Ga111", "bonds_angstrom": {"N97": 1.883, "N99": 1.889, "N126": 1.894, "N65": 2.008}, "bond_angles_degrees": [97.0, 102.1, 108.2, 111.4, 112.4, 123.1], "iao_charge": 0.86, "iao_charge_in_the_clean_stack": 0.84}], "new_bonds_angstrom": {"Al50–O267": 1.93, "N65–N96": 1.26, "N65–Ga111": 2.01, "Ga78–O267": 2.12, "Al81–O267": 1.87, "Ga83–O267": 2.13, "N96–Al141": 2.27}, "broken_bonds_angstrom": {"Al50–N65": 4.58, "N65–Ga78": 3.85, "N65–Ga83": 3.5, "Al81–N96": 2.83, "N96–Ga111": 2.62}, "largest_move_of_a_host_atom_angstrom": {"within 5 Å": 2.89, "beyond": 0.21}, "hirshfeld_spins": {"N65": 0.71, "N96": 0.7}, "hyperfine_couplings_MHz": [{"atom": "Ga111", "isotope": "Ga-69", "isotropic": 38.4, "principal_values": [27.1, 27.7, 60.4]}, {"atom": "Ga110", "isotope": "Ga-69", "isotropic": 22.3, "principal_values": [11.3, 11.6, 44.1]}, {"atom": "Al81", "isotope": "Al-27", "isotropic": 28.2, "principal_values": [23.6, 24.6, 36.5]}, {"atom": "N96", "isotope": "N-14", "isotropic": 13.0, "principal_values": [-9.3, 13.3, 34.8]}], "localised_orbitals": [{"eV": 2.22, "spin": "down", "filling": 0.0, "share_on_the_near_atoms": 0.54, "largest_shares": {"N65": 0.44, "N96": 0.21}}], "included_correction_for_periodic_images_eV": 0.26, "near_atoms_angstrom": {"N71": [0.42, -0.39, 0.7], "Al56": [0.45, -0.41, -1.23], "Al84": [-0.82, 0.88, 1.34], "N39": [-0.85, 0.84, -1.89], "Ga83": [0.13, -2.12, 1.47], "Ga87": [2.21, 0.11, 1.42], "N66": [-2.55, 0.43, 0.62], "N72": [-0.36, 2.62, 0.79], "N38": [0.03, -2.18, -1.79], "N42": [2.18, 0.08, -1.82], "Al51": [-2.58, 0.43, -1.28], "Ga57": [-0.39, 2.63, -1.19], "O267": [-1.78, -2.62, 0.67], "N74": [2.65, 1.9, 0.79], "Al50": [-1.71, -2.66, -1.27], "N99": [-0.75, 0.86, 3.26], "Ga59": [2.68, 1.87, -1.18], "Al81": [-3.07, -1.31, 0.99], "N68": [1.33, -3.43, 0.75], "N36": [-3.01, -1.38, -1.76], "N98": [0.07, -2.19, 3.44], "N65": [-2.91, -1.06, 2.85], "Ga111": [-2.53, 0.64, 3.86], "N33": [-2.17, -4.4, -1.7], "N63": [-4.79, -1.96, 0.74], "N96": [-3.14, -1.91, 3.75], "Ga78": [-2.23, -4.55, 1.41], "Ga110": [-1.49, -3.0, 4.19], "N97": [-3.94, 1.75, 3.32], "N64": [-0.86, -5.74, 0.8], "N93": [-2.15, -4.56, 3.32], "N126": [-2.62, 0.25, 5.71], "N62": [-3.99, -4.94, 0.8], "Ga108": [-5.17, -2.07, 4.05], "Al141": [-3.11, -1.51, 5.98]}}, "change of HSE06's formation energy in a cell of twice the area, eV": 0.11, "higher_forms_without_the_electronic_search": {"HSE06": [{"eV_higher": 0.06, "net_spin_moment_mu_B": 2, "new_bonds_angstrom": {"Al50–O267": 1.88, "N65–N96": 1.26, "N65–Ga110": 2.04, "Ga78–O267": 2.11, "Al81–O267": 1.85, "Ga83–O267": 2.16}, "broken_bonds_angstrom": {"Al50–N65": 4.33, "N65–Ga78": 3.16, "N65–Ga83": 3.16, "Al81–N96": 2.66, "N96–Ga110": 2.66}}], "r²SCAN": [{"eV_higher": 0.08, "net_spin_moment_mu_B": 2, "new_bonds_angstrom": {"Al50–O267": 1.88, "N65–N96": 1.27, "N65–Ga110": 2.02, "Ga78–O267": 2.11, "Al81–O267": 1.86, "Ga83–O267": 2.16}, "broken_bonds_angstrom": {"Al50–N65": 4.34, "N65–Ga78": 3.16, "N65–Ga83": 3.17, "Al81–N96": 2.66, "N96–Ga110": 2.66}}, {"eV_higher": 0.22, "net_spin_moment_mu_B": 2, "new_bonds_angstrom": {"Al50–O267": 1.94, "N63–N65": 1.28, "N65–Al88": 1.93, "Ga78–O267": 2.14, "Al81–O267": 1.84, "Ga83–O267": 2.09}, "broken_bonds_angstrom": {"Al50–N65": 3.49, "N63–Al81": 2.64, "N63–Al88": 2.64, "N65–Ga78": 3.17, "N65–Ga83": 4.62}}, {"eV_higher": 0.33, "net_spin_moment_mu_B": 0, "new_bonds_angstrom": {"Al50–O267": 1.94, "N65–N96": 1.27, "N65–Ga111": 1.95, "Ga78–O267": 2.13, "Al81–O267": 1.87, "Ga83–O267": 2.13, "N96–Al141": 1.96}, "broken_bonds_angstrom": {"Al50–N65": 4.71, "N65–Ga78": 3.96, "N65–Ga83": 3.62, "Al81–N96": 2.89, "N96–Ga111": 2.58}}, {"eV_higher": 0.4, "net_spin_moment_mu_B": 0, "new_bonds_angstrom": {"Al50–O267": 1.9, "N65–N96": 1.28, "N65–Ga110": 1.96, "Ga78–O267": 2.12, "Al81–O267": 1.86, "Ga83–O267": 2.16, "N96–Al141": 1.98}, "broken_bonds_angstrom": {"Al50–N65": 4.44, "N65–Ga78": 3.23, "N65–Ga83": 3.24, "Al81–N96": 2.79, "N96–Ga110": 2.57}}, {"eV_higher": 0.84, "net_spin_moment_mu_B": 0, "new_bonds_angstrom": {"Al56–O267": 1.93, "N71–N98": 1.26, "N71–Al116": 2.03, "Ga83–O267": 2.06, "Al84–O267": 1.93, "Ga87–O267": 2.14}, "broken_bonds_angstrom": {"Al56–N71": 4.41, "N71–Al84": 3.06, "N71–Ga87": 3.29, "Ga83–N98": 2.89, "N98–Ga110": 2.59}}, {"eV_higher": 0.88, "net_spin_moment_mu_B": 0, "new_bonds_angstrom": {"Al50–O267": 1.94, "N63–N65": 1.27, "N65–Al88": 1.92, "Ga78–O267": 2.15, "Al81–O267": 1.83, "Ga83–O267": 2.05}, "broken_bonds_angstrom": {"Al50–N65": 3.55, "N63–Al81": 2.53, "N63–Al88": 2.73, "N65–Ga78": 3.17, "N65–Ga83": 4.63}}, {"eV_higher": 0.97, "net_spin_moment_mu_B": 0, "new_bonds_angstrom": {"Al50–O267": 1.95, "Al53–N65": 2.07, "N65–N68": 1.27, "Ga78–O267": 2.11, "Al81–O267": 1.87, "Ga83–O267": 2.07}, "broken_bonds_angstrom": {"Al50–N65": 3.01, "N65–Ga78": 3.2, "N65–Al81": 4.34, "N68–Ga80": 2.37, "N68–Ga83": 2.81}}, {"eV_higher": 2.13, "net_spin_moment_mu_B": 0, "new_bonds_angstrom": {"Al50–O267": 1.82, "N65–O267": 1.39, "Al81–O267": 1.83}, "broken_bonds_angstrom": {"Al50–N65": 2.69, "N65–Al81": 2.57}}, {"eV_higher": 2.4, "net_spin_moment_mu_B": 0, "new_bonds_angstrom": {"Al56–O267": 1.84, "N71–O267": 1.36, "Ga87–O267": 2.02}, "broken_bonds_angstrom": {"Al56–N71": 2.76, "N71–Ga87": 2.58}}]}}, {"charge": "+1", "formation_energy_eV": {"HSE06": -0.75, "HISS": -1.3, "r²SCAN": -0.34}, "in_HSE06": {"net_spin_moment_mu_B": 1, "atoms": [{"atom": "O267", "bonds_angstrom": {"Al81": 1.883, "Al50": 1.917, "Ga78": 2.128, "Ga83": 2.128}, "bond_angles_degrees": [105.5, 105.6, 109.7, 110.9, 111.2, 114.1], "iao_charge": -0.77}, {"atom": "N65", "bonds_angstrom": {"N96": 1.344, "Al81": 1.841, "Ga111": 1.9}, "bond_angles_degrees": [104.4, 125.9, 129.6], "iao_charge": -0.44, "iao_charge_in_the_clean_stack": -0.96}, {"atom": "Al50", "bonds_angstrom": {"N33": 1.864, "N38": 1.88, "N36": 1.895, "O267": 1.917}, "bond_angles_degrees": [104.6, 104.7, 108.4, 112.3, 112.9, 113.1], "iao_charge": 1.12, "iao_charge_in_the_clean_stack": 1.07}, {"atom": "Ga78", "bonds_angstrom": {"N93": 1.896, "N62": 1.903, "N64": 1.911, "O267": 2.128}, "bond_angles_degrees": [105.4, 106.3, 107.6, 110.5, 110.9, 116.0], "iao_charge": 0.91, "iao_charge_in_the_clean_stack": 0.85}, {"atom": "Ga83", "bonds_angstrom": {"N68": 1.92, "N71": 1.925, "N98": 1.955, "O267": 2.128}, "bond_angles_degrees": [101.2, 104.7, 110.3, 110.9, 112.3, 116.2], "iao_charge": 0.9, "iao_charge_in_the_clean_stack": 0.85}, {"atom": "Al81", "bonds_angstrom": {"N65": 1.841, "N63": 1.871, "N66": 1.873, "O267": 1.883}, "bond_angles_degrees": [93.5, 107.1, 109.1, 110.2, 113.1, 121.7], "iao_charge": 1.12, "iao_charge_in_the_clean_stack": 1.07}, {"atom": "N96", "bonds_angstrom": {"N65": 1.344, "Ga110": 1.94, "Al141": 1.952, "Ga108": 1.983}, "bond_angles_degrees": [88.4, 88.8, 105.8, 110.2, 125.5, 137.5], "iao_charge": -0.59, "iao_charge_in_the_clean_stack": -0.92}, {"atom": "Ga111", "bonds_angstrom": {"N65": 1.9, "N126": 1.903, "N97": 1.904, "N99": 1.912}, "bond_angles_degrees": [99.3, 103.9, 108.4, 109.7, 110.7, 123.2], "iao_charge": 0.84, "iao_charge_in_the_clean_stack": 0.84}], "new_bonds_angstrom": {"Al50–O267": 1.92, "N65–N96": 1.34, "N65–Ga111": 1.9, "Ga78–O267": 2.13, "Al81–O267": 1.88, "Ga83–O267": 2.13, "N96–Al141": 1.95}, "broken_bonds_angstrom": {"Al50–N65": 4.64, "N65–Ga78": 3.94, "N65–Ga83": 3.54, "Al81–N96": 2.85, "N96–Ga111": 2.59}, "largest_move_of_a_host_atom_angstrom": {"within 5 Å": 2.97, "beyond": 0.28}, "hirshfeld_spins": {"N65": 0.49, "N96": 0.21}, "hyperfine_couplings_MHz": [{"atom": "Ga110", "isotope": "Ga-69", "isotropic": 107.1, "principal_values": [85.8, 86.5, 149.2]}, {"atom": "N65", "isotope": "N-14", "isotropic": 21.9, "principal_values": [-8.1, -7.0, 80.8]}, {"atom": "Ga108", "isotope": "Ga-69", "isotropic": 38.2, "principal_values": [18.8, 19.9, 76.0]}, {"atom": "N96", "isotope": "N-14", "isotropic": 5.1, "principal_values": [-8.1, -7.9, 31.4]}], "localised_orbitals": [{"eV": 0.17, "spin": "up", "filling": 1.0, "share_on_the_near_atoms": 0.29, "largest_shares": {"N65": 0.24, "N96": 0.2, "N123": 0.12, "H155": 0.05}}, {"eV": 0.38, "spin": "down", "filling": 1.0, "share_on_the_near_atoms": 0.28, "largest_shares": {"N96": 0.37, "N65": 0.2}}, {"eV": 2.59, "spin": "down", "filling": 0.0, "share_on_the_near_atoms": 0.55, "largest_shares": {"N65": 0.46, "N96": 0.19}}], "included_correction_for_periodic_images_eV": 0.09, "near_atoms_angstrom": {"N71": [0.42, -0.39, 0.7], "Al56": [0.44, -0.41, -1.23], "Al84": [-0.82, 0.88, 1.35], "N39": [-0.86, 0.83, -1.89], "Ga83": [0.12, -2.12, 1.48], "Ga87": [2.21, 0.11, 1.42], "N66": [-2.55, 0.42, 0.63], "N72": [-0.37, 2.62, 0.78], "N38": [0.02, -2.18, -1.79], "N42": [2.18, 0.08, -1.82], "Al51": [-2.59, 0.41, -1.27], "Ga57": [-0.4, 2.63, -1.18], "O267": [-1.78, -2.62, 0.67], "N74": [2.64, 1.9, 0.79], "Al50": [-1.72, -2.65, -1.25], "N99": [-0.73, 0.88, 3.26], "Ga59": [2.68, 1.87, -1.17], "Al81": [-3.07, -1.32, 1.1], "N68": [1.32, -3.43, 0.74], "N36": [-3.01, -1.38, -1.8], "N98": [0.06, -2.19, 3.43], "N65": [-2.92, -0.99, 2.91], "Ga111": [-2.54, 0.63, 3.82], "N33": [-2.18, -4.4, -1.71], "N63": [-4.79, -1.96, 0.74], "Ga78": [-2.23, -4.57, 1.4], "N96": [-3.13, -1.88, 3.89], "Ga110": [-1.56, -2.99, 4.14], "N97": [-3.96, 1.79, 3.31], "N64": [-0.86, -5.75, 0.79], "N93": [-2.15, -4.59, 3.3], "N126": [-2.62, 0.31, 5.69], "N62": [-3.99, -4.95, 0.79], "Al141": [-3.11, -1.49, 5.8], "Ga108": [-5.1, -2.08, 4.02]}}, "change of HSE06's formation energy in a cell of twice the area, eV": -0.02, "higher_forms_without_the_electronic_search": {"r²SCAN": [{"eV_higher": 0.04, "net_spin_moment_mu_B": 1, "new_bonds_angstrom": {"Al50–O267": 1.87, "N65–N96": 1.36, "N65–Ga110": 1.91, "Ga78–O267": 2.11, "Al81–O267": 1.88, "Ga83–O267": 2.17, "N96–Al141": 1.98}, "broken_bonds_angstrom": {"Al50–N65": 4.35, "N65–Ga78": 3.14, "N65–Ga83": 3.14, "Al81–N96": 2.73, "N96–Ga110": 2.57}}, {"eV_higher": 0.16, "net_spin_moment_mu_B": 1, "new_bonds_angstrom": {"Al50–O267": 1.92, "N65–N96": 1.36, "N65–Ga108": 1.92, "Ga78–O267": 2.09, "Al81–O267": 1.88, "Ga83–O267": 2.19, "N96–Al141": 1.96}, "broken_bonds_angstrom": {"Al50–N65": 4.65, "N65–Ga78": 3.55, "N65–Ga83": 3.99, "Al81–N96": 2.84, "N96–Ga108": 2.59}}, {"eV_higher": 0.32, "net_spin_moment_mu_B": 1, "new_bonds_angstrom": {"Al56–O267": 1.87, "N71–N98": 1.38, "N71–Al116": 1.92, "Ga83–O267": 2.1, "Al84–O267": 1.92, "Ga87–O267": 2.14}, "broken_bonds_angstrom": {"Al56–N71": 4.24, "N71–Al84": 2.97, "N71–Ga87": 2.94, "Ga83–N98": 2.9}}, {"eV_higher": 0.68, "net_spin_moment_mu_B": 1, "new_bonds_angstrom": {"Al50–O267": 1.93, "N63–N65": 1.38, "N65–Al88": 1.9, "Ga78–O267": 2.16, "Al81–O267": 1.87, "Ga83–O267": 2.02}, "broken_bonds_angstrom": {"Al50–N65": 3.33, "N63–Al81": 2.89, "N65–Ga78": 2.93, "N65–Ga83": 4.38}}, {"eV_higher": 0.86, "net_spin_moment_mu_B": 1, "new_bonds_angstrom": {"Al50–O267": 1.84, "N65–O267": 1.37, "Al81–O267": 1.85}, "broken_bonds_angstrom": {"Al50–N65": 2.69, "N65–Al81": 2.61}}, {"eV_higher": 0.91, "net_spin_moment_mu_B": 1, "new_bonds_angstrom": {"Al56–O267": 1.85, "N71–O267": 1.37, "Al84–O267": 1.87}, "broken_bonds_angstrom": {"Al56–N71": 2.72, "N71–Al84": 2.56}}, {"eV_higher": 1.08, "net_spin_moment_mu_B": 1, "new_bonds_angstrom": {"Al56–O267": 1.83, "N71–O267": 1.37, "Ga87–O267": 2.02}, "broken_bonds_angstrom": {"Al56–N71": 2.73, "N71–Ga87": 2.61}}, {"eV_higher": 1.21, "net_spin_moment_mu_B": 1, "new_bonds_angstrom": {"N71–O267": 1.37, "Ga83–O267": 1.96, "Al84–O267": 1.82}, "broken_bonds_angstrom": {"N71–Ga83": 2.74, "N71–Al84": 2.65}}]}}, {"charge": "0", "formation_energy_eV": {"HSE06": 0.85, "HISS": 0.73, "r²SCAN": 0.73}, "in_HSE06": {"net_spin_moment_mu_B": 0, "atoms": [{"atom": "O267", "bonds_angstrom": {"N71": 1.437, "Al56": 1.737, "Al84": 1.88}, "bond_angles_degrees": [70.0, 131.7, 158.2], "iao_charge": -0.57}, {"atom": "Al56", "bonds_angstrom": {"O267": 1.737, "N42": 1.878, "N38": 1.883, "N39": 1.899}, "bond_angles_degrees": [83.7, 106.4, 106.7, 114.0, 119.3, 119.7], "iao_charge": 1.13, "iao_charge_in_the_clean_stack": 1.07}, {"atom": "N71", "bonds_angstrom": {"O267": 1.437, "Ga83": 1.907, "Ga87": 1.908, "Al84": 1.937}, "bond_angles_degrees": [65.8, 111.7, 111.9, 116.7, 117.1, 120.5], "iao_charge": -0.57, "iao_charge_in_the_clean_stack": -0.96}], "new_bonds_angstrom": {"Al56–O267": 1.74, "N71–O267": 1.44, "Al84–O267": 1.88}, "broken_bonds_angstrom": {"Al56–N71": 2.9}, "largest_move_of_a_host_atom_angstrom": {"within 5 Å": 0.55, "beyond": 0.09}, "included_correction_for_periodic_images_eV": 0.0, "near_atoms_angstrom": {"O267": [0.0, 0.0, 0.0], "N71": [0.52, -0.49, 1.25], "Al56": [0.39, -0.39, -1.65], "Al84": [-0.87, 0.85, 1.43], "N39": [-0.96, 0.88, -2.05], "N66": [-2.6, 0.33, 0.76], "N72": [-0.41, 2.6, 0.83], "Ga83": [0.02, -2.3, 1.55], "Ga87": [2.31, 0.09, 1.55], "Ga57": [-0.43, 2.58, -1.16], "Al51": [-2.59, 0.35, -1.2], "N42": [2.2, 0.06, -1.89], "N38": [0.02, -2.23, -1.86], "N65": [-1.73, -2.66, 0.75], "N74": [2.63, 1.86, 0.81], "Al50": [-1.71, -2.66, -1.16], "Ga59": [2.65, 1.83, -1.15]}}, "change of HSE06's formation energy in a cell of twice the area, eV": 0.0, "higher_forms_without_the_electronic_search": {"r²SCAN": [{"eV_higher": 0.1, "net_spin_moment_mu_B": 0, "new_bonds_angstrom": {"N36–O267": 1.48, "Al50–O267": 1.74, "Al51–O267": 1.89}, "broken_bonds_angstrom": {"N36–Al50": 2.93}}, {"eV_higher": 0.15, "net_spin_moment_mu_B": 0, "new_bonds_angstrom": {"Al50–O267": 1.73, "N65–O267": 1.46, "Al81–O267": 1.84}, "broken_bonds_angstrom": {"Al50–N65": 2.89}}, {"eV_higher": 0.22, "net_spin_moment_mu_B": 0, "new_bonds_angstrom": {"N66–O267": 1.48, "Al81–O267": 1.88, "Al84–O267": 1.74}, "broken_bonds_angstrom": {"N66–Al84": 2.9}}, {"eV_higher": 0.36, "net_spin_moment_mu_B": 0, "new_bonds_angstrom": {"Al50–O267": 1.78, "N65–O267": 1.47, "Al81–O267": 1.75}, "broken_bonds_angstrom": {"N65–Al81": 2.88}}, {"eV_higher": 0.45, "net_spin_moment_mu_B": 0, "new_bonds_angstrom": {"Al50–O267": 1.88, "N65–N96": 1.45, "N65–Ga111": 1.84, "Ga78–O267": 2.11, "Al81–O267": 1.93, "Ga83–O267": 2.13, "N96–Al141": 1.92}, "broken_bonds_angstrom": {"Al50–N65": 4.58, "N65–Ga78": 3.91, "N65–Ga83": 3.42, "Al81–N96": 2.84, "N96–Ga111": 2.57}}, {"eV_higher": 0.51, "net_spin_moment_mu_B": 0, "new_bonds_angstrom": {"Al56–O267": 1.71, "N71–O267": 1.46, "Ga87–O267": 2.09}, "broken_bonds_angstrom": {"Al56–N71": 2.95}}, {"eV_higher": 0.54, "net_spin_moment_mu_B": 0, "new_bonds_angstrom": {"Al50–O267": 1.83, "N65–N96": 1.46, "N65–Ga110": 1.85, "Ga78–O267": 2.09, "Al81–O267": 1.91, "Ga83–O267": 2.16, "N96–Al141": 1.97}, "broken_bonds_angstrom": {"Al50–N65": 4.26, "N65–Ga78": 3.02, "N65–Ga83": 3.0, "Al81–N96": 2.67, "N96–Ga110": 2.55}}, {"eV_higher": 0.67, "net_spin_moment_mu_B": 0, "new_bonds_angstrom": {"N71–O267": 1.48, "Ga83–O267": 1.83, "Al84–O267": 1.85}, "broken_bonds_angstrom": {"N71–Ga83": 2.97}}, {"eV_higher": 1.14, "net_spin_moment_mu_B": 0, "new_bonds_angstrom": {"Ga48–N65": 2.2, "Al50–O267": 1.93, "N63–N65": 1.54, "N65–Al88": 1.9, "Ga78–O267": 2.14, "Al81–O267": 1.9, "Ga83–O267": 1.96}, "broken_bonds_angstrom": {"Al50–N65": 2.87, "N63–Al81": 2.84, "N65–Ga78": 2.78, "N65–Ga83": 4.3}}]}}, {"charge": "−1", "formation_energy_eV": {"HSE06": 4.11, "HISS": 4.33, "r²SCAN": 3.21}, "in_HSE06": {"net_spin_moment_mu_B": 1, "atoms": [{"atom": "O267", "bonds_angstrom": {"Al50": 1.703, "Al51": 1.814, "Al81": 1.935}, "bond_angles_degrees": [102.0, 103.8, 150.6], "iao_charge": -0.84}, {"atom": "N36", "bonds_angstrom": {"Ga21": 1.871, "Ga48": 1.909, "Al51": 1.924}, "bond_angles_degrees": [111.6, 123.3, 124.0], "iao_charge": -0.71, "iao_charge_in_the_clean_stack": -0.95}, {"atom": "Al50", "bonds_angstrom": {"O267": 1.703, "N33": 1.869, "N38": 1.887, "N65": 1.892}, "bond_angles_degrees": [82.6, 102.4, 111.8, 112.4, 120.8, 124.5], "iao_charge": 1.14, "iao_charge_in_the_clean_stack": 1.07}, {"atom": "Ga142", "bonds_angstrom": {"N135": 1.902, "N126": 1.905, "N121": 1.907}, "bond_angles_degrees": [113.7, 114.1, 118.1], "iao_charge": 0.99, "iao_charge_in_the_clean_stack": 0.99}, {"atom": "O154", "bonds_angstrom": {"Si178": 1.645, "Al144": 1.834}, "bond_angles_degrees": [133.1], "iao_charge": -0.91, "iao_charge_in_the_clean_stack": -0.86}], "new_bonds_angstrom": {"Al50–O267": 1.7, "Al51–O267": 1.81, "Al81–O267": 1.94}, "broken_bonds_angstrom": {"N36–Al50": 3.23, "Ga142–O154": 2.59}, "largest_move_of_a_host_atom_angstrom": {"within 5 Å": 0.95, "beyond": 0.29}, "hirshfeld_spins": {"N36": 0.62, "O267": 0.19}, "hyperfine_couplings_MHz": [{"atom": "O267", "isotope": "O-17", "isotropic": -87.7, "principal_values": [-161.3, -51.2, -50.5]}, {"atom": "Ga21", "isotope": "Ga-69", "isotropic": -97.9, "principal_values": [-106.4, -102.0, -85.1]}, {"atom": "N36", "isotope": "N-14", "isotropic": 31.6, "principal_values": [-3.9, -3.8, 102.5]}, {"atom": "N65", "isotope": "N-14", "isotropic": 4.5, "principal_values": [3.4, 3.5, 6.6]}], "localised_orbitals": [{"eV": 0.84, "spin": "up", "filling": 1.0, "share_on_the_near_atoms": 0.82, "largest_shares": {"N36": 0.38, "O267": 0.27, "N65": 0.1}}, {"eV": 4.05, "spin": "down", "filling": 0.0, "share_on_the_near_atoms": 0.81, "largest_shares": {"N36": 0.53, "O267": 0.17}}], "included_correction_for_periodic_images_eV": 0.09, "near_atoms_angstrom": {"N71": [0.39, -0.43, 0.73], "Al56": [0.33, -0.46, -1.19], "Al84": [-0.87, 0.84, 1.39], "N39": [-0.95, 0.8, -1.88], "Ga87": [2.16, 0.08, 1.42], "Ga83": [0.1, -2.21, 1.52], "N72": [-0.39, 2.58, 0.81], "N42": [2.07, 0.07, -1.8], "N66": [-2.62, 0.45, 0.82], "O267": [-2.37, -1.41, -0.73], "Ga57": [-0.46, 2.57, -1.16], "N38": [0.08, -2.26, -1.78], "Al51": [-2.69, 0.32, -1.18], "N74": [2.61, 1.88, 0.8], "Al50": [-1.49, -2.85, -0.91], "Ga59": [2.62, 1.85, -1.16], "N65": [-1.6, -2.87, 0.98], "Al81": [-2.95, -1.46, 1.12], "N36": [-3.68, -0.91, -2.28], "N33": [-2.17, -4.42, -1.66], "Ga21": [-3.19, -1.35, -4.03], "Ga48": [-4.97, -1.89, -1.26], "N126": [-2.64, 0.26, 5.75], "Al144": [-1.05, 0.88, 6.61], "Ga142": [-3.9, 1.6, 6.28], "N121": [-3.49, 3.42, 5.89], "N135": [5.77, 1.13, 5.95], "O154": [-2.1, 1.14, 8.09], "Si178": [-1.88, 0.83, 9.69]}}, "change of HSE06's formation energy in a cell of twice the area, eV": 0.06, "higher_forms_without_the_electronic_search": {"HSE06": [{"eV_higher": 0.16, "net_spin_moment_mu_B": 1, "new_bonds_angstrom": {"Al51–O267": 1.73, "N66–Ga111": 2.1, "Al81–O267": 2.06, "Al84–O267": 1.99}, "broken_bonds_angstrom": {"Al51–N66": 3.18, "Ga142–O154": 2.71}}], "r²SCAN": [{"eV_higher": 0.17, "net_spin_moment_mu_B": 1, "new_bonds_angstrom": {"Al50–O267": 1.98, "Al51–O267": 1.77, "Al56–O267": 1.7}, "broken_bonds_angstrom": {"N39–Al56": 3.01}}]}}, {"charge": "−2", "formation_energy_eV": {"HSE06": 6.23, "HISS": 6.91, "r²SCAN": 4.88}, "in_HSE06": {"net_spin_moment_mu_B": 0, "atoms": [{"atom": "O267", "bonds_angstrom": {"Al51": 1.765, "Al56": 1.777, "Al50": 1.778}, "bond_angles_degrees": [105.8, 108.3, 108.8], "iao_charge": -0.98}, {"atom": "Ga137", "bonds_angstrom": {"N124": 1.869, "N132": 1.889, "N121": 1.924}, "bond_angles_degrees": [111.5, 113.0, 122.0], "iao_charge": 0.98, "iao_charge_in_the_clean_stack": 0.98}, {"atom": "O151", "bonds_angstrom": {"Si191": 1.609, "Ga140": 1.878}, "bond_angles_degrees": [135.8], "iao_charge": -0.86, "iao_charge_in_the_clean_stack": -0.82}, {"atom": "Ga142", "bonds_angstrom": {"N135": 1.889, "N126": 1.893, "N121": 1.901}, "bond_angles_degrees": [115.5, 116.0, 118.6], "iao_charge": 0.99, "iao_charge_in_the_clean_stack": 0.99}, {"atom": "O154", "bonds_angstrom": {"Si178": 1.631, "Al144": 1.807}, "bond_angles_degrees": [138.8], "iao_charge": -0.92, "iao_charge_in_the_clean_stack": -0.86}], "new_bonds_angstrom": {"Al50–O267": 1.78, "Al51–O267": 1.77, "Al56–O267": 1.78}, "broken_bonds_angstrom": {"Ga137–O151": 2.65, "Ga142–O154": 2.78}, "largest_move_of_a_host_atom_angstrom": {"within 5 Å": 0.23, "beyond": 0.46}, "localised_orbitals": [{"eV": 0.75, "spin": "both", "filling": 1.0, "share_on_the_near_atoms": 0.72, "largest_shares": {"O267": 0.23, "N66": 0.14, "N38": 0.14, "N39": 0.07}}, {"eV": 0.82, "spin": "both", "filling": 1.0, "share_on_the_near_atoms": 0.72, "largest_shares": {"O267": 0.23, "N36": 0.13, "N39": 0.1, "N71": 0.09}}, {"eV": 1.22, "spin": "both", "filling": 1.0, "share_on_the_near_atoms": 0.79, "largest_shares": {"O267": 0.36, "N36": 0.09, "N39": 0.08, "N71": 0.07}}], "included_correction_for_periodic_images_eV": 0.34, "near_atoms_angstrom": {"N71": [0.53, -0.38, 0.82], "Al56": [0.25, -0.47, -1.17], "O267": [-1.35, -0.88, -0.51], "Al84": [-0.89, 0.77, 1.33], "N39": [-0.9, 0.96, -2.01], "Ga83": [-0.01, -2.17, 1.41], "Ga87": [2.22, 0.09, 1.46], "N72": [-0.43, 2.56, 0.79], "N42": [2.08, 0.05, -1.8], "Al51": [-2.54, 0.24, -1.17], "N66": [-2.73, 0.4, 0.9], "Ga57": [-0.45, 2.63, -1.2], "N38": [0.09, -2.3, -1.91], "Al50": [-1.72, -2.51, -1.12], "N74": [2.6, 1.9, 0.8], "Ga59": [2.62, 1.83, -1.16], "N65": [-1.8, -2.79, 0.87], "N126": [-2.68, 0.29, 5.76], "N132": [-0.5, 2.57, 5.93], "Al144": [-1.07, 0.87, 6.61], "Ga142": [-3.96, 1.61, 6.2], "Ga137": [-1.73, 3.97, 6.25], "N121": [-3.53, 3.43, 5.86], "N124": [-0.93, -5.73, 5.74], "N135": [5.71, 1.13, 5.94], "O154": [-2.03, 1.05, 8.13], "Ga140": [0.82, -5.35, 6.53], "O151": [-0.19, 5.17, 8.05], "Si178": [-1.85, 0.83, 9.73], "Si191": [-0.1, 5.38, 9.64]}}, "change of HSE06's formation energy in a cell of twice the area, eV": 0.16, "higher_forms_without_the_electronic_search": {"HSE06": [{"eV_higher": 0.16, "net_spin_moment_mu_B": 0, "new_bonds_angstrom": {"Al22–N39": 2.05, "Al51–O267": 1.87, "Al56–O267": 1.74, "Ga57–O267": 2.06, "Al84–O267": 1.96}, "broken_bonds_angstrom": {"N39–Al56": 3.64, "Ga137–O151": 2.7, "Ga142–O154": 2.76}}], "r²SCAN": [{"eV_higher": 0.14, "net_spin_moment_mu_B": 0, "new_bonds_angstrom": {"Al22–N39": 2.05, "Al51–O267": 1.88, "Al56–O267": 1.74, "Ga57–O267": 2.06, "Al84–O267": 1.97}, "broken_bonds_angstrom": {"N39–Al56": 3.64}}, {"eV_higher": 0.47, "net_spin_moment_mu_B": 0, "new_bonds_angstrom": {"Al22–N36": 2.05, "Ga48–O267": 2.14, "Al50–O267": 1.73, "Al51–O267": 1.88, "Al81–O267": 1.92}, "broken_bonds_angstrom": {"N36–Al50": 3.63, "Ga137–O151": 2.59, "Ga142–O154": 2.68}}]}}], "to_add_to_HSE06's_formation_energies_eV": {"with O from amorphous SiO₂ that is in equilibrium with the element Si": 4.29}, "agreement_of_the_functionals": {"formation_energies_of_one_sign": "5 of 5"}, "run_times": ["r²SCAN relaxation in our DFT code (266 atoms): 43 s on 16 vCPUs (AMD EPYC).", "search of the defect's forms with the learned potential PET-MAD, 2 runs (267 atoms): 324 to 436 s each on 16 vCPUs (AMD EPYC, Intel Xeon).", "r²SCAN single point with a search for lower states in our DFT code (266 atoms): 146 s on 16 vCPUs (AMD EPYC).", "r²SCAN rough single points on the proposed forms in our DFT code, 8 runs (267 atoms): 152 to 212 s each on 16 vCPUs (AMD EPYC 9755, Intel Xeon 6975P-C).", "r²SCAN relaxation in our DFT code, 48 runs (266 to 267 atoms): 11 to 36 s each on one H100.", "relaxations with a learned potential, and not DFT, 10 runs (267 atoms): 7 to 21 s each on one shared H100.", "r²SCAN single point with a search for lower states in our DFT code, 7 runs (267 atoms): 13 to 34 s each on one H100.", "HSE06 relaxation in our DFT code, 14 runs (266 to 533 atoms): 19 to 103 s each on one H100.", "HSE06 single point with a search for lower states in our DFT code (266 atoms): 35 s on one H200.", "HSE06 single point with a search for lower states in our DFT code, 10 runs (267 atoms): 37 to 153 s each on one H100.", "HISS single point with a search for lower states in our DFT code, 6 runs (266 to 267 atoms): 52 to 115 s each on one H100.", "TASK single point with a search for lower states in our DFT code, 5 runs (267 atoms): 13 to 28 s each on one H100.", "TASK single point with a search for lower states in our DFT code (266 atoms): 122 s on 16 vCPUs (AMD EPYC).", "HSE06 relaxation in our DFT code (532 atoms): 41 s on one H200."]}